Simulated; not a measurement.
{"formula": "CaBr2", "space_group": "Pnnm", "property": "band gap", "method": {"name": "HSE06, without phonons or spin–orbit coupling, but for the values that name the coupling", "program": "dft", "known_error": "In our tests on ten ionic halides to which it gave 4 to 6 eV, HSE06 was 1.1 to 2.6 eV narrower than the measured band gap."}, "notes": ["The change that spin–orbit coupling makes to the gap is from HSE06 made self-consistent with it.", "The remaining notes are on the crystal's structure and ground state.", "A real form can lie above another if it is made at high pressure or temperature. DFT can also misrank two forms, as r²SCAN puts rutile above anatase, and hcp Co above bcc."], "structure": {"cell": {"a": 6.497, "b": 6.896, "c": 4.299}, "sites": [["Ca", "2a", 0, 0, 0], ["Br", "4g", 0.2562, 0.3432, 0]], "relaxed_in": "r²SCAN+rVV10", "starting_structure": "a measured one from the Crystallography Open Database"}, "values": {"band_gap_eV": 5.93, "gap_type": "direct", "valence_top_at": "Γ", "conduction_bottom_at": "Γ", "least_direct_gap_eV": 5.93, "band_gap_with_spin_orbit_eV": 5.76, "least_direct_gap_with_spin_orbit_eV": 5.76}, "ground_state": {"method": "r²SCAN+rVV10", "program": "dft", "energy_above_hull_meV_per_atom": 6, "band_gap_eV": 5.09, "magnetic_order": "none"}, "notes_on_the_results": {"notes": ["The remaining notes are on the crystal's structure and ground state.", "The crystal lies 6 meV per atom above another structure of this formula, one from Alexandria in space group R-3m."]}, "run_times": {"this_property": ["HSE06 single point with band energies (6 atoms, 45 k-points, bands at 9 k-points): 12 s on 16 vCPUs (AMD EPYC).", "r²SCAN+SOC single point with band energies (6 atoms, 45 k-points, with a search for the band edges over many further k-points): 7 s on 16 vCPUs (AMD EPYC).", "HSE06+SOC single point (6 atoms, 45 k-points): 34 s on 16 vCPUs (AMD EPYC).", "r²SCAN single point, 2 runs (6 atoms): 6 s (48 k-points) and 8 s (192 k-points) on 4 vCPUs (AMD EPYC).", "r²SCAN single point with band energies, 2 runs (6 atoms, 48 k-points): 4 s (bands at 9 k-points) and 12 s (bands at 87 k-points) on 4 vCPUs (AMD EPYC).", "Together these used 16 vCPU-minutes."]}}